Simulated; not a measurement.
{"formula": "YPd2Sn", "space_group": "Fm-3m", "property": "Raman spectrum", "method": {"name": "harmonic modes at Γ, from force constants by perturbation theory in r²SCAN", "program": "The DFT code, with our own scripts for the modes and their symmetries", "known_error": "In our tests on 8 metals, half of 23 measured Raman lines were met within 2.1%, but three were 13 to 15% off."}, "notes": ["The lines' areas aren't calculated.", "The k-points can move a metal's low modes far: in our tests a denser mesh raised one by half in one metal, and made a large imaginary one real in another.", "The values leave out spin–orbit coupling.", "The remaining notes are on the crystal's structure and ground state.", "A real form can lie above another if it is made at high pressure or temperature. DFT can also misrank two forms, as r²SCAN puts rutile above anatase, and hcp Co above bcc."], "caution": "Some of these results are doubtful; see the notes after them.", "structure": {"cell": {"a": 6.752}, "sites": [["Y", "4a", 0, 0, 0], ["Pd", "8c", 0.25, 0.25, 0.25], ["Sn", "4b", 0.5, 0.5, 0.5]], "relaxed_in": "r²SCAN", "starting_structure": "a measured one from the Crystallography Open Database"}, "values": {"lines_allowed_by_symmetry": 1, "strongest_line_cm-1": 53, "strongest_line_percent_of_area": null, "strongest_line_efficiency_1e-9_per_cm_per_sr": null, "total_efficiency_1e-9_per_cm_per_sr": null, "lines": [{"frequency_cm-1": 53, "symmetry": "T2g", "kinetic_energy_and_motion": "Pd 100%"}], "optical_modes_by_where_symmetry_allows_them": {"Raman": "T2g", "infrared": "2T1u"}}, "ground_state": {"method": "r²SCAN", "program": "dft", "energy_above_hull_meV_per_atom": 27, "magnetic_order": "none"}, "notes_on_the_results": {"notes": ["In r²SCAN the crystal has no gap, so any laser would be in resonance.", "A separate calculation of its harmonic spectrum, by frozen waves, found no imaginary mode at its own wavevectors.", "The remaining notes are on the crystal's structure and ground state.", "The crystal lies 27 meV per atom above another structure of this formula, one built by analogy with a form of YPt₂Sn, in space group P6_3/mmc."]}, "run_times": {"this_property": ["r²SCAN DFPT Γ-point phonons with their ground state (4 atoms, 14×14×14 k-mesh): 2.3 min on 16 vCPUs (AMD EPYC)."]}}